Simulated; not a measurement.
{"material": "amorphous Nb₀.₇Ti₀.₃O₂.₃₅ on 4H-SiC", "family": "amorphous insulators on GaN and silicon carbide", "design": {"channel": "4H-SiC", "host": "Nb", "guest": "Ti", "share": 0.3, "nitrogen": 0}, "what": "one periodic stack of amorphous Nb₀.₇Ti₀.₃O₂.₃₅ and 4H-SiC(0001), with two interfaces", "formula": "Nb20Ti8C120H24O78Si120", "method": "Quenched from the melt with the learned potential PET-MAD, and partly relaxed in r²SCAN with the channel's inner planes held. The barriers use this stack's line-up, HSE06 edges for the channel, and dielectric-dependent PBE0 edges for the vibrating glass. The channel is two mirrored halves, whose backs are capped with hydrogen and face each other across a gap.", "check_against_measurements": {"summary": "Barriers for holes were compared with 18 photoemission values from three groups, mostly of simple oxides on GaN. A change of insulator within one group's values was 0.63 eV off, against 1.03 eV for predicting no change, but among the metal oxides alone it was hardly better than predicting no change. Barriers for electrons failed the same check (1.6 eV off, no better than no change), and oxynitrides, the interface's own dipole and the other properties are unchecked.", "properties": {"barrier for holes": {"bar": "missed, with an error in a change of 0.63 eV, where 0.5 was allowed and predicting no change gives 1.03", "least_change_taken_as_resolved": "0.65 eV"}}, "failed": {"barrier for electrons": "an error in a change of 1.63 eV, against a bar of 0.50 and 1.60 for predicting no change"}}, "known_limit": "Against 12 measured cases on GaN and SiC, ten of this method's conduction edges were within about 0.8 eV, as often high as low. MgO's was about 3 eV too low, and that of an oxide of Al and Ti 1.5 eV too high. So a change in the barrier for electrons between insulators was no better than predicting none.", "caveats": ["By our own rule, a cell is partly crystallised if its cations' strongest Bragg peak is over half a perfect crystal's. Glassy ones have 0.15 to 0.4 of it, and some lie between.", "The hybrid's gaps of these glasses can miss those of real films by about 2 eV either way. Silica's is 9.9 eV against a measured 8.9 (Afanas'ev and Stesmans, 2000), and MgO's barriers on GaN are 2.3 eV for holes and 0.1 for electrons, against a measured 1.2 and 2.8 (Supardan and colleagues, 2019)."], "quench_ps": 13.8, "partly_crystallised": false, "strongest_bragg_peak_of_the_cations": 0.242, "barriers_ev": {"electrons": -0.398, "holes": 2.573}, "r2scan_gap_at_one_k_point_ev": 1.657, "largest_force_left_ev_angstrom": 0.352, "structure_from_learned_potential": {"lattice_angstrom": [[9.228, 5.328, 0.0], [-9.228, 5.328, 0.0], [0.0, 0.0, 47.758]], "sites_fractional": [["Si", 0.9963, 0.5, 0.577], ["Si", 0.1706, 0.8356, 0.5737], ["Si", 0.0024, 0.0048, 0.574], ["Si", 0.1708, 0.3332, 0.5739], ["Si", 0.3326, 0.6639, 0.5744], ["Si", 0.3324, 0.1678, 0.5729], ["Si", 0.505, 0.5056, 0.5738], ["Si", 0.6706, 0.8359, 0.5739], ["Si", 0.5003, 0.0059, 0.5758], ["Si", 0.6645, 0.3346, 0.5736], ["Si", 0.8347, 0.668, 0.5729], ["Si", 0.8332, 0.1649, 0.5746], ["C", 0.1651, 0.665, 0.5619], ["C", 0.335, 0.0018, 0.5605], ["C", 0.1673, 0.1675, 0.5598], ["C", 0.3354, 0.5007, 0.5606], ["C", 0.5003, 0.8359, 0.5627], ["C", 0.4993, 0.3356, 0.5604], ["C", 0.6695, 0.6703, 0.5598], ["C", 0.8348, 0.0013, 0.5603], ["C", 0.6679, 0.1681, 0.5613], ["C", 0.8335, 0.5001, 0.5611], ["C", 0.003, 0.8361, 0.5614], ["C", 0.0013, 0.3351, 0.5628], ["Si", 0.1658, 0.6657, 0.5218], ["Si", 0.3338, 0.0002, 0.5211], ["Si", 0.1666, 0.1668, 0.5208], ["Si", 0.3337, 0.5, 0.5212], ["Si", 0.5, 0.8341, 0.522], ["Si", 0.4998, 0.3339, 0.5211], ["Si", 0.667, 0.6673, 0.5209], ["Si", 0.8335, 0.0002, 0.5211], ["Si", 0.6667, 0.1665, 0.5216], ["Si", 0.8335, 0.4997, 0.5214], ["Si", 0.0006, 0.8341, 0.5214], ["Si", 0.0001, 0.3339, 0.5221], ["C", 0.1667, 0.5, 0.508], ["C", 0.3333, 0.8333, 0.508], ["C", 0.1667, 1.0, 0.508], ["C", 0.3333, 0.3333, 0.508], ["C", 0.5, 0.6667, 0.508], ["C", 0.5, 0.1667, 0.508], ["C", 0.6667, 0.5, 0.508], ["C", 0.8333, 0.8333, 0.508], ["C", 0.6667, 1.0, 0.508], ["C", 0.8333, 0.3333, 0.508], ["C", 0.0, 0.6667, 0.508], ["C", 0.0, 0.1667, 0.508], ["Si", 0.1667, 0.5, 0.4684], ["Si", 0.3333, 0.8333, 0.4684], ["Si", 0.1667, 1.0, 0.4684], ["Si", 0.3333, 0.3333, 0.4684], ["Si", 0.5, 0.6667, 0.4684], ["Si", 0.5, 0.1667, 0.4684], ["Si", 0.6667, 0.5, 0.4684], ["Si", 0.8333, 0.8333, 0.4684], ["Si", 0.6667, 1.0, 0.4684], ["Si", 0.8333, 0.3333, 0.4684], ["Si", 0.0, 0.6667, 0.4684], ["Si", 0.0, 0.1667, 0.4684], ["C", 0.1667, 0.6667, 0.4552], ["C", 0.3333, 0.0, 0.4552], ["C", 0.1667, 0.1667, 0.4552], ["C", 0.3333, 0.5, 0.4552], ["C", 0.5, 0.8333, 0.4552], ["C", 0.5, 0.3333, 0.4552], ["C", 0.6667, 0.6667, 0.4552], ["C", 0.8333, 0.0, 0.4552], ["C", 0.6667, 0.1667, 0.4552], ["C", 0.8333, 0.5, 0.4552], ["C", 0.0, 0.8333, 0.4552], ["C", 0.0, 0.3333, 0.4552], ["Si", 0.1667, 0.6667, 0.4156], ["Si", 0.3333, 0.0, 0.4156], ["Si", 0.1667, 0.1667, 0.4156], ["Si", 0.3333, 0.5, 0.4156], ["Si", 0.5, 0.8333, 0.4156], ["Si", 0.5, 0.3333, 0.4156], ["Si", 0.6667, 0.6667, 0.4156], ["Si", 0.8333, 0.0, 0.4156], ["Si", 0.6667, 0.1667, 0.4156], ["Si", 0.8333, 0.5, 0.4156], ["Si", 0.0, 0.8333, 0.4156], ["Si", 0.0, 0.3333, 0.4156], ["C", 1.0, 0.5, 0.4026], ["C", 0.1667, 0.8333, 0.4026], ["C", 0.0, 0.0, 0.4026], ["C", 0.1667, 0.3333, 0.4026], ["C", 0.3333, 0.6667, 0.4026], ["C", 0.3333, 0.1667, 0.4026], ["C", 0.5, 0.5, 0.4026], ["C", 0.6667, 0.8333, 0.4026], ["C", 0.5, 1.0, 0.4026], ["C", 0.6667, 0.3333, 0.4026], ["C", 0.8333, 0.6667, 0.4026], ["C", 0.8333, 0.1667, 0.4026], ["Si", 1.0, 0.5, 0.3629], ["Si", 0.1667, 0.8333, 0.3629], ["Si", 0.0, 0.0, 0.3629], ["Si", 0.1667, 0.3333, 0.3629], ["Si", 0.3333, 0.6667, 0.3629], ["Si", 0.3333, 0.1667, 0.3629], ["Si", 0.5, 0.5, 0.3629], ["Si", 0.6667, 0.8333, 0.3629], ["Si", 0.5, 1.0, 0.3629], ["Si", 0.6667, 0.3333, 0.3629], ["Si", 0.8333, 0.6667, 0.3629], ["Si", 0.8333, 0.1667, 0.3629], ["C", 0.1667, 0.6667, 0.3497], ["C", 0.3333, 0.0, 0.3497], ["C", 0.1667, 0.1667, 0.3497], ["C", 0.3333, 0.5, 0.3497], ["C", 0.5, 0.8333, 0.3497], ["C", 0.5, 0.3333, 0.3497], ["C", 0.6667, 0.6667, 0.3497], ["C", 0.8333, 0.0, 0.3497], ["C", 0.6667, 0.1667, 0.3497], ["C", 0.8333, 0.5, 0.3497], ["C", 0.0, 0.8333, 0.3497], ["C", 0.0, 0.3333, 0.3497], ["H", 0.1667, 0.6667, 0.3273], ["H", 0.3333, 0.0, 0.3273], ["H", 0.1667, 0.1667, 0.3273], ["H", 0.3333, 0.5, 0.3273], ["H", 0.5, 0.8333, 0.3273], ["H", 0.5, 0.3333, 0.3273], ["H", 0.6667, 0.6667, 0.3273], ["H", 0.8333, 0.0, 0.3273], ["H", 0.6667, 0.1667, 0.3273], ["H", 0.8333, 0.5, 0.3273], ["H", 0.0, 0.8333, 0.3273], ["H", 0.0, 0.3333, 0.3273], ["Si", 0.9951, 0.5017, 0.9997], ["Si", 0.1644, 0.8351, 0.0012], ["Si", 0.0032, 0.0032, 0.9998], ["Si", 0.1679, 0.3419, 0.0001], ["Si", 0.3356, 0.6728, 0.0011], ["Si", 0.3325, 0.1702, 0.9994], ["Si", 0.496, 0.5042, 0.9992], ["Si", 0.6649, 0.8392, 0.9991], ["Si", 0.4992, 0.0035, 0.002], ["Si", 0.6671, 0.3369, 0.0005], ["Si", 0.8314, 0.6648, 0.9993], ["Si", 0.8385, 0.1728, 0.9994], ["C", 0.1652, 0.6682, 0.0127], ["C", 0.3318, 0.0035, 0.0137], ["C", 0.1674, 0.1727, 0.0127], ["C", 0.333, 0.5046, 0.0139], ["C", 0.501, 0.8376, 0.0143], ["C", 0.4986, 0.3369, 0.0123], ["C", 0.6657, 0.6707, 0.0115], ["C", 0.8345, 0.0029, 0.012], ["C", 0.6691, 0.1701, 0.0129], ["C", 0.8319, 0.5022, 0.0142], ["C", 0.9969, 0.8337, 0.0133], ["C", 0.0009, 0.3382, 0.0135], ["Si", 0.1661, 0.6665, 0.0526], ["Si", 0.3329, 0.0008, 0.0529], ["Si", 0.1669, 0.168, 0.0524], ["Si", 0.3332, 0.5005, 0.0529], ["Si", 0.5004, 0.8338, 0.0532], ["Si", 0.4995, 0.3341, 0.0523], ["Si", 0.6665, 0.6674, 0.052], ["Si", 0.8335, 0.0004, 0.0522], ["Si", 0.6677, 0.1676, 0.0526], ["Si", 0.8333, 0.5005, 0.053], ["Si", 0.999, 0.833, 0.0527], ["Si", 0.0001, 0.3342, 0.0527], ["C", 0.1667, 0.5, 0.0658], ["C", 0.3333, 0.8333, 0.0658], ["C", 0.1667, 1.0, 0.0658], ["C", 0.3333, 0.3333, 0.0658], ["C", 0.5, 0.6667, 0.0658], ["C", 0.5, 0.1667, 0.0658], ["C", 0.6667, 0.5, 0.0658], ["C", 0.8333, 0.8333, 0.0658], ["C", 0.6667, 1.0, 0.0658], ["C", 0.8333, 0.3333, 0.0658], ["C", 0.0, 0.6667, 0.0658], ["C", 0.0, 0.1667, 0.0658], ["Si", 0.1667, 0.5, 0.1054], ["Si", 0.3333, 0.8333, 0.1054], ["Si", 0.1667, 1.0, 0.1054], ["Si", 0.3333, 0.3333, 0.1054], ["Si", 0.5, 0.6667, 0.1054], ["Si", 0.5, 0.1667, 0.1054], ["Si", 0.6667, 0.5, 0.1054], ["Si", 0.8333, 0.8333, 0.1054], ["Si", 0.6667, 1.0, 0.1054], ["Si", 0.8333, 0.3333, 0.1054], ["Si", 0.0, 0.6667, 0.1054], ["Si", 0.0, 0.1667, 0.1054], ["C", 0.1667, 0.6667, 0.1186], ["C", 0.3333, 0.0, 0.1186], ["C", 0.1667, 0.1667, 0.1186], ["C", 0.3333, 0.5, 0.1186], ["C", 0.5, 0.8333, 0.1186], ["C", 0.5, 0.3333, 0.1186], ["C", 0.6667, 0.6667, 0.1186], ["C", 0.8333, 0.0, 0.1186], ["C", 0.6667, 0.1667, 0.1186], ["C", 0.8333, 0.5, 0.1186], ["C", 0.0, 0.8333, 0.1186], ["C", 0.0, 0.3333, 0.1186], ["Si", 0.1667, 0.6667, 0.1582], ["Si", 0.3333, 0.0, 0.1582], ["Si", 0.1667, 0.1667, 0.1582], ["Si", 0.3333, 0.5, 0.1582], ["Si", 0.5, 0.8333, 0.1582], ["Si", 0.5, 0.3333, 0.1582], ["Si", 0.6667, 0.6667, 0.1582], ["Si", 0.8333, 0.0, 0.1582], ["Si", 0.6667, 0.1667, 0.1582], ["Si", 0.8333, 0.5, 0.1582], ["Si", 0.0, 0.8333, 0.1582], ["Si", 0.0, 0.3333, 0.1582], ["C", 1.0, 0.5, 0.1712], ["C", 0.1667, 0.8333, 0.1712], ["C", 0.0, 0.0, 0.1712], ["C", 0.1667, 0.3333, 0.1712], ["C", 0.3333, 0.6667, 0.1712], ["C", 0.3333, 0.1667, 0.1712], ["C", 0.5, 0.5, 0.1712], ["C", 0.6667, 0.8333, 0.1712], ["C", 0.5, 1.0, 0.1712], ["C", 0.6667, 0.3333, 0.1712], ["C", 0.8333, 0.6667, 0.1712], ["C", 0.8333, 0.1667, 0.1712], ["Si", 1.0, 0.5, 0.2109], ["Si", 0.1667, 0.8333, 0.2109], ["Si", 0.0, 0.0, 0.2109], ["Si", 0.1667, 0.3333, 0.2109], ["Si", 0.3333, 0.6667, 0.2109], ["Si", 0.3333, 0.1667, 0.2109], ["Si", 0.5, 0.5, 0.2109], ["Si", 0.6667, 0.8333, 0.2109], ["Si", 0.5, 1.0, 0.2109], ["Si", 0.6667, 0.3333, 0.2109], ["Si", 0.8333, 0.6667, 0.2109], ["Si", 0.8333, 0.1667, 0.2109], ["C", 0.1667, 0.6667, 0.2241], ["C", 0.3333, 0.0, 0.2241], ["C", 0.1667, 0.1667, 0.2241], ["C", 0.3333, 0.5, 0.2241], ["C", 0.5, 0.8333, 0.2241], ["C", 0.5, 0.3333, 0.2241], ["C", 0.6667, 0.6667, 0.2241], ["C", 0.8333, 0.0, 0.2241], ["C", 0.6667, 0.1667, 0.2241], ["C", 0.8333, 0.5, 0.2241], ["C", 0.0, 0.8333, 0.2241], ["C", 0.0, 0.3333, 0.2241], ["H", 0.1667, 0.6667, 0.2465], ["H", 0.3333, 0.0, 0.2465], ["H", 0.1667, 0.1667, 0.2465], ["H", 0.3333, 0.5, 0.2465], ["H", 0.5, 0.8333, 0.2465], ["H", 0.5, 0.3333, 0.2465], ["H", 0.6667, 0.6667, 0.2465], ["H", 0.8333, 0.0, 0.2465], ["H", 0.6667, 0.1667, 0.2465], ["H", 0.8333, 0.5, 0.2465], ["H", 0.0, 0.8333, 0.2465], ["H", 0.0, 0.3333, 0.2465], ["Nb", 0.028, 0.5307, 0.8177], ["O", 0.69, 0.8396, 0.6083], ["O", 0.4496, 0.6364, 0.771], ["O", 0.1847, 0.8395, 0.608], ["O", 0.6863, 0.9193, 0.8612], ["Nb", 0.4821, 0.4494, 0.6748], ["O", 0.4283, 0.7071, 0.9174], ["O", 0.9746, 0.491, 0.9657], ["O", 0.8248, 0.6408, 0.9653], ["Nb", 0.8506, 0.0209, 0.636], ["O", 0.0355, 0.9216, 0.9143], ["O", 0.0213, 0.2373, 0.9082], ["O", 0.3554, 0.7784, 0.6569], ["O", 0.8897, 0.8662, 0.8684], ["Ti", 0.3269, 0.6028, 0.6447], ["O", 0.6697, 0.747, 0.8111], ["O", 0.4152, 0.2697, 0.6523], ["O", 0.1593, 0.4891, 0.8697], ["O", 0.6558, 0.2396, 0.6585], ["O", 0.4001, 0.0184, 0.6656], ["O", 0.7444, 0.3637, 0.7404], ["O", 0.6509, 0.3757, 0.8046], ["O", 0.6447, 0.3263, 0.6075], ["Nb", 0.694, 0.6714, 0.6325], ["O", 0.4816, 0.1304, 0.8769], ["O", 0.867, 0.1887, 0.9654], ["O", 0.8639, 0.3725, 0.9209], ["O", 0.979, 0.4997, 0.6112], ["O", 0.6106, 0.3883, 0.9167], ["Nb", 0.6366, 0.0567, 0.8698], ["Ti", 0.062, 0.025, 0.8799], ["Nb", 0.7943, 0.4874, 0.9385], ["O", 0.1728, 0.3682, 0.9654], ["Nb", 0.5374, 0.5674, 0.7467], ["O", 0.3542, 0.6866, 0.967], ["Ti", 0.93, 0.7071, 0.8746], ["O", 0.0635, 0.716, 0.661], ["O", 0.4002, 0.8502, 0.874], ["Nb", 0.6949, 0.303, 0.6969], ["O", 0.4923, 0.8186, 0.7081], ["Nb", 0.5209, 0.8826, 0.9409], ["O", 0.4946, 0.0282, 0.6099], ["Nb", 0.2232, 0.8797, 0.6464], ["O", 0.1725, 0.5183, 0.9246], ["O", 0.1657, 0.0159, 0.6515], ["Nb", 0.305, 0.9465, 0.886], ["O", 0.1891, 0.3245, 0.6079], ["Nb", 0.5276, 0.9415, 0.6816], ["O", 0.8163, 0.2128, 0.8757], ["Nb", 0.7332, 0.4659, 0.769], ["Ti", 0.2507, 0.6434, 0.8921], ["O", 0.4983, 0.9993, 0.968], ["O", 0.4593, 0.527, 0.7107], ["O", 0.4723, 0.5094, 0.9654], ["O", 0.9258, 0.5381, 0.7858], ["Nb", 0.4418, 0.3196, 0.8964], ["Ti", 0.5202, 0.1891, 0.632], ["O", 0.6737, 0.3452, 0.9668], ["Ti", 0.0122, 0.2969, 0.8668], ["O", 0.6756, 0.5307, 0.659], ["O", 0.3281, 0.1649, 0.6073], ["Nb", 0.4394, 0.6968, 0.8093], ["Ti", 0.3446, 0.5312, 0.9416], ["O", 0.4818, 0.8719, 0.8088], ["O", 0.9631, 0.3469, 0.8306], ["O", 0.8279, 0.1442, 0.6087], ["O", 0.1574, 0.8427, 0.967], ["O", 0.0758, 0.1748, 0.8585], ["O", 0.3244, 0.9409, 0.9248], ["O", 0.3199, 0.1574, 0.965], ["O", 0.1508, 0.9371, 0.8629], ["O", 0.4737, 0.6465, 0.8485], ["O", 0.1406, 0.7254, 0.8914], ["O", 0.8286, 0.84, 0.651], ["O", 0.512, 0.403, 0.7622], ["O", 0.0291, 0.0053, 0.9661], ["O", 0.2896, 0.3942, 0.6601], ["O", 0.7406, 0.6379, 0.7533], ["O", 0.4718, 0.3542, 0.8584], ["O", 0.528, 0.5306, 0.6075], ["Nb", 0.2094, 0.2086, 0.6367], ["O", 0.5502, 0.3503, 0.701], ["O", 0.698, 0.9893, 0.6606], ["Ti", 0.9857, 0.523, 0.6509], ["O", 0.1377, 0.5094, 0.6573], ["O", 0.8295, 0.6677, 0.6071], ["O", 0.0087, 0.0258, 0.608], ["O", 0.2257, 0.6055, 0.8108], ["Nb", 0.6784, 0.7403, 0.8485], ["Nb", 0.5215, 0.2386, 0.8317], ["O", 0.63, 0.1122, 0.7071], ["O", 0.5151, 0.6381, 0.657], ["O", 0.6509, 0.8551, 0.9645], ["Nb", 0.174, 0.9921, 0.9432], ["O", 0.8818, 0.4372, 0.6838], ["O", 0.3754, 0.4361, 0.9109], ["O", 0.2672, 0.1353, 0.9042], ["O", 0.0208, 0.1563, 0.6539], ["O", 0.3603, 0.1265, 0.8162], ["Nb", 0.996, 0.3306, 0.9379], ["O", 0.9896, 0.6294, 0.8447], ["O", 0.62, 0.1281, 0.8349], ["O", 0.8703, 0.6253, 0.9085], ["O", 0.6186, 0.0092, 0.913], ["O", 0.7423, 0.6091, 0.86], ["O", 0.3261, 0.6442, 0.6083]]}, "structure_after_r2scan": {"lattice_angstrom": [[9.228, 5.328, 0.0], [-9.228, 5.328, 0.0], [0.0, 0.0, 47.758]], "sites_fractional": [["Si", 0.9941, 0.4975, 0.5764], ["Si", 0.1689, 0.8335, 0.5734], ["Si", 0.001, 0.003, 0.5737], ["Si", 0.1695, 0.3312, 0.5736], ["Si", 0.3308, 0.6621, 0.5741], ["Si", 0.3315, 0.1662, 0.5729], ["Si", 0.5034, 0.5041, 0.5735], ["Si", 0.6692, 0.834, 0.5736], ["Si", 0.4999, 0.004, 0.5749], ["Si", 0.6625, 0.3319, 0.5735], ["Si", 0.8328, 0.6657, 0.5726], ["Si", 0.8319, 0.1632, 0.5742], ["C", 0.1638, 0.6635, 0.5618], ["C", 0.3336, 0.0003, 0.5604], ["C", 0.1665, 0.1657, 0.5598], ["C", 0.3339, 0.4992, 0.5605], ["C", 0.4991, 0.8338, 0.5626], ["C", 0.4979, 0.334, 0.5604], ["C", 0.6684, 0.6687, 0.5596], ["C", 0.8336, 0.9997, 0.5601], ["C", 0.6675, 0.167, 0.561], ["C", 0.8313, 0.498, 0.561], ["C", 0.0015, 0.8343, 0.5614], ["C", 0.0004, 0.3332, 0.5626], ["Si", 0.1656, 0.6654, 0.5217], ["Si", 0.3335, 0.0001, 0.5211], ["Si", 0.1666, 0.1664, 0.5208], ["Si", 0.3334, 0.4996, 0.5212], ["Si", 0.4998, 0.8336, 0.5218], ["Si", 0.4994, 0.3336, 0.5211], ["Si", 0.6669, 0.6671, 0.5208], ["Si", 0.8334, 0.9998, 0.521], ["Si", 0.6668, 0.1665, 0.5214], ["Si", 0.833, 0.4992, 0.5213], ["Si", 0.0003, 0.8338, 0.5214], ["Si", 1.0, 0.3336, 0.5219], ["C", 0.1667, 0.5, 0.508], ["C", 0.3333, 0.8333, 0.508], ["C", 0.1667, 1.0, 0.508], ["C", 0.3333, 0.3333, 0.508], ["C", 0.5, 0.6667, 0.508], ["C", 0.5, 0.1667, 0.508], ["C", 0.6667, 0.5, 0.508], ["C", 0.8333, 0.8333, 0.508], ["C", 0.6667, 1.0, 0.508], ["C", 0.8333, 0.3333, 0.508], ["C", 0.0, 0.6667, 0.508], ["C", 0.0, 0.1667, 0.508], ["Si", 0.1667, 0.5, 0.4684], ["Si", 0.3333, 0.8333, 0.4684], ["Si", 0.1667, 1.0, 0.4684], ["Si", 0.3333, 0.3333, 0.4684], ["Si", 0.5, 0.6667, 0.4684], ["Si", 0.5, 0.1667, 0.4684], ["Si", 0.6667, 0.5, 0.4684], ["Si", 0.8333, 0.8333, 0.4684], ["Si", 0.6667, 1.0, 0.4684], ["Si", 0.8333, 0.3333, 0.4684], ["Si", 0.0, 0.6667, 0.4684], ["Si", 0.0, 0.1667, 0.4684], ["C", 0.1667, 0.6667, 0.4552], ["C", 0.3333, 0.0, 0.4552], ["C", 0.1667, 0.1667, 0.4552], ["C", 0.3333, 0.5, 0.4552], ["C", 0.5, 0.8333, 0.4552], ["C", 0.5, 0.3333, 0.4552], ["C", 0.6667, 0.6667, 0.4552], ["C", 0.8333, 0.0, 0.4552], ["C", 0.6667, 0.1667, 0.4552], ["C", 0.8333, 0.5, 0.4552], ["C", 0.0, 0.8333, 0.4552], ["C", 0.0, 0.3333, 0.4552], ["Si", 0.1667, 0.6667, 0.4156], ["Si", 0.3333, 0.0, 0.4156], ["Si", 0.1667, 0.1667, 0.4156], ["Si", 0.3333, 0.5, 0.4156], ["Si", 0.5, 0.8333, 0.4156], ["Si", 0.5, 0.3333, 0.4156], ["Si", 0.6667, 0.6667, 0.4156], ["Si", 0.8333, 0.0, 0.4156], ["Si", 0.6667, 0.1667, 0.4156], ["Si", 0.8333, 0.5, 0.4156], ["Si", 0.0, 0.8333, 0.4156], ["Si", 0.0, 0.3333, 0.4156], ["C", 1.0, 0.5, 0.4026], ["C", 0.1667, 0.8333, 0.4026], ["C", 0.0, 0.0, 0.4026], ["C", 0.1667, 0.3333, 0.4026], ["C", 0.3333, 0.6667, 0.4026], ["C", 0.3333, 0.1667, 0.4026], ["C", 0.5, 0.5, 0.4026], ["C", 0.6667, 0.8333, 0.4026], ["C", 0.5, 1.0, 0.4026], ["C", 0.6667, 0.3333, 0.4026], ["C", 0.8333, 0.6667, 0.4026], ["C", 0.8333, 0.1667, 0.4026], ["Si", 1.0, 0.5, 0.3629], ["Si", 0.1667, 0.8333, 0.3629], ["Si", 0.0, 0.0, 0.3629], ["Si", 0.1667, 0.3333, 0.3629], ["Si", 0.3333, 0.6667, 0.3629], ["Si", 0.3333, 0.1667, 0.3629], ["Si", 0.5, 0.5, 0.3629], ["Si", 0.6667, 0.8333, 0.3629], ["Si", 0.5, 1.0, 0.3629], ["Si", 0.6667, 0.3333, 0.3629], ["Si", 0.8333, 0.6667, 0.3629], ["Si", 0.8333, 0.1667, 0.3629], ["C", 0.1667, 0.6667, 0.3497], ["C", 0.3333, 0.0, 0.3497], ["C", 0.1667, 0.1667, 0.3497], ["C", 0.3333, 0.5, 0.3497], ["C", 0.5, 0.8333, 0.3497], ["C", 0.5, 0.3333, 0.3497], ["C", 0.6667, 0.6667, 0.3497], ["C", 0.8333, 0.0, 0.3497], ["C", 0.6667, 0.1667, 0.3497], ["C", 0.8333, 0.5, 0.3497], ["C", 0.0, 0.8333, 0.3497], ["C", 0.0, 0.3333, 0.3497], ["H", 0.1667, 0.6667, 0.3273], ["H", 0.3333, 0.0, 0.3273], ["H", 0.1667, 0.1667, 0.3273], ["H", 0.3333, 0.5, 0.3273], ["H", 0.5, 0.8333, 0.3273], ["H", 0.5, 0.3333, 0.3273], ["H", 0.6667, 0.6667, 0.3273], ["H", 0.8333, 0.0, 0.3273], ["H", 0.6667, 0.1667, 0.3273], ["H", 0.8333, 0.5, 0.3273], ["H", 0.0, 0.8333, 0.3273], ["H", 0.0, 0.3333, 0.3273], ["Si", 0.996, 0.4983, 0.9998], ["Si", 0.1653, 0.8327, 0.0011], ["Si", 0.0041, 0.9998, 0.9989], ["Si", 0.1686, 0.3382, 0.0], ["Si", 0.3353, 0.6682, 0.0004], ["Si", 0.3332, 0.1658, 0.0002], ["Si", 0.4966, 0.4998, 0.9992], ["Si", 0.6645, 0.835, 0.9988], ["Si", 0.4997, 0.9998, 0.0016], ["Si", 0.6667, 0.3322, 0.0011], ["Si", 0.8315, 0.6611, 0.9992], ["Si", 0.8387, 0.169, 0.9993], ["C", 0.1658, 0.6655, 0.0123], ["C", 0.3327, 0.9999, 0.0138], ["C", 0.1672, 0.1691, 0.0125], ["C", 0.3336, 0.5014, 0.0136], ["C", 0.5003, 0.8336, 0.0139], ["C", 0.4992, 0.3336, 0.0125], ["C", 0.6661, 0.6673, 0.0113], ["C", 0.8353, 0.9994, 0.0114], ["C", 0.6693, 0.1661, 0.0129], ["C", 0.8325, 0.4988, 0.0141], ["C", 0.9972, 0.8309, 0.0128], ["C", 0.0015, 0.3351, 0.0133], ["Si", 0.1663, 0.6661, 0.0525], ["Si", 0.3331, 1.0, 0.053], ["Si", 0.1666, 0.1672, 0.0524], ["Si", 0.3333, 0.5001, 0.0528], ["Si", 0.5001, 0.833, 0.053], ["Si", 0.4995, 0.3335, 0.0525], ["Si", 0.6665, 0.6669, 0.0519], ["Si", 0.8337, 0.9996, 0.052], ["Si", 0.6677, 0.1666, 0.0527], ["Si", 0.8334, 0.4999, 0.053], ["Si", 0.9989, 0.8326, 0.0525], ["Si", 0.0002, 0.3337, 0.0527], ["C", 0.1667, 0.5, 0.0658], ["C", 0.3333, 0.8333, 0.0658], ["C", 0.1667, 1.0, 0.0658], ["C", 0.3333, 0.3333, 0.0658], ["C", 0.5, 0.6667, 0.0658], ["C", 0.5, 0.1667, 0.0658], ["C", 0.6667, 0.5, 0.0658], ["C", 0.8333, 0.8333, 0.0658], ["C", 0.6667, 1.0, 0.0658], ["C", 0.8333, 0.3333, 0.0658], ["C", 0.0, 0.6667, 0.0658], ["C", 0.0, 0.1667, 0.0658], ["Si", 0.1667, 0.5, 0.1054], ["Si", 0.3333, 0.8333, 0.1054], ["Si", 0.1667, 1.0, 0.1054], ["Si", 0.3333, 0.3333, 0.1054], ["Si", 0.5, 0.6667, 0.1054], ["Si", 0.5, 0.1667, 0.1054], ["Si", 0.6667, 0.5, 0.1054], ["Si", 0.8333, 0.8333, 0.1054], ["Si", 0.6667, 1.0, 0.1054], ["Si", 0.8333, 0.3333, 0.1054], ["Si", 0.0, 0.6667, 0.1054], ["Si", 0.0, 0.1667, 0.1054], ["C", 0.1667, 0.6667, 0.1186], ["C", 0.3333, 0.0, 0.1186], ["C", 0.1667, 0.1667, 0.1186], ["C", 0.3333, 0.5, 0.1186], ["C", 0.5, 0.8333, 0.1186], ["C", 0.5, 0.3333, 0.1186], ["C", 0.6667, 0.6667, 0.1186], ["C", 0.8333, 0.0, 0.1186], ["C", 0.6667, 0.1667, 0.1186], ["C", 0.8333, 0.5, 0.1186], ["C", 0.0, 0.8333, 0.1186], ["C", 0.0, 0.3333, 0.1186], ["Si", 0.1667, 0.6667, 0.1582], ["Si", 0.3333, 0.0, 0.1582], ["Si", 0.1667, 0.1667, 0.1582], ["Si", 0.3333, 0.5, 0.1582], ["Si", 0.5, 0.8333, 0.1582], ["Si", 0.5, 0.3333, 0.1582], ["Si", 0.6667, 0.6667, 0.1582], ["Si", 0.8333, 0.0, 0.1582], ["Si", 0.6667, 0.1667, 0.1582], ["Si", 0.8333, 0.5, 0.1582], ["Si", 0.0, 0.8333, 0.1582], ["Si", 0.0, 0.3333, 0.1582], ["C", 1.0, 0.5, 0.1712], ["C", 0.1667, 0.8333, 0.1712], ["C", 0.0, 0.0, 0.1712], ["C", 0.1667, 0.3333, 0.1712], ["C", 0.3333, 0.6667, 0.1712], ["C", 0.3333, 0.1667, 0.1712], ["C", 0.5, 0.5, 0.1712], ["C", 0.6667, 0.8333, 0.1712], ["C", 0.5, 1.0, 0.1712], ["C", 0.6667, 0.3333, 0.1712], ["C", 0.8333, 0.6667, 0.1712], ["C", 0.8333, 0.1667, 0.1712], ["Si", 1.0, 0.5, 0.2109], ["Si", 0.1667, 0.8333, 0.2109], ["Si", 0.0, 0.0, 0.2109], ["Si", 0.1667, 0.3333, 0.2109], ["Si", 0.3333, 0.6667, 0.2109], ["Si", 0.3333, 0.1667, 0.2109], ["Si", 0.5, 0.5, 0.2109], ["Si", 0.6667, 0.8333, 0.2109], ["Si", 0.5, 1.0, 0.2109], ["Si", 0.6667, 0.3333, 0.2109], ["Si", 0.8333, 0.6667, 0.2109], ["Si", 0.8333, 0.1667, 0.2109], ["C", 0.1667, 0.6667, 0.2241], ["C", 0.3333, 0.0, 0.2241], ["C", 0.1667, 0.1667, 0.2241], ["C", 0.3333, 0.5, 0.2241], ["C", 0.5, 0.8333, 0.2241], ["C", 0.5, 0.3333, 0.2241], ["C", 0.6667, 0.6667, 0.2241], ["C", 0.8333, 0.0, 0.2241], ["C", 0.6667, 0.1667, 0.2241], ["C", 0.8333, 0.5, 0.2241], ["C", 0.0, 0.8333, 0.2241], ["C", 0.0, 0.3333, 0.2241], ["H", 0.1667, 0.6667, 0.2465], ["H", 0.3333, 0.0, 0.2465], ["H", 0.1667, 0.1667, 0.2465], ["H", 0.3333, 0.5, 0.2465], ["H", 0.5, 0.8333, 0.2465], ["H", 0.5, 0.3333, 0.2465], ["H", 0.6667, 0.6667, 0.2465], ["H", 0.8333, 0.0, 0.2465], ["H", 0.6667, 0.1667, 0.2465], ["H", 0.8333, 0.5, 0.2465], ["H", 0.0, 0.8333, 0.2465], ["H", 0.0, 0.3333, 0.2465], ["Nb", 0.0055, 0.4564, 0.8213], ["O", 0.6881, 0.8366, 0.608], ["O", 0.4244, 0.5347, 0.7719], ["O", 0.1813, 0.8355, 0.6079], ["O", 0.6864, 0.8694, 0.8639], ["Nb", 0.4735, 0.4427, 0.6747], ["O", 0.4354, 0.687, 0.9166], ["O", 0.9767, 0.4852, 0.9653], ["O", 0.8252, 0.6321, 0.9652], ["Nb", 0.8443, 0.015, 0.6353], ["O", 0.0525, 0.9206, 0.911], ["O", 0.014, 0.2141, 0.9091], ["O", 0.3373, 0.7602, 0.6582], ["O", 0.8709, 0.7683, 0.861], ["Ti", 0.3155, 0.5902, 0.6442], ["O", 0.6184, 0.6555, 0.8165], ["O", 0.4014, 0.2574, 0.6551], ["O", 0.1345, 0.4397, 0.8664], ["O", 0.6401, 0.2396, 0.6591], ["O", 0.3919, 0.0055, 0.6616], ["O", 0.7407, 0.3124, 0.7411], ["O", 0.625, 0.3116, 0.8063], ["O", 0.6383, 0.3194, 0.6075], ["Nb", 0.6895, 0.6648, 0.6322], ["O", 0.4831, 0.0853, 0.8754], ["O", 0.8678, 0.1835, 0.9652], ["O", 0.8736, 0.3656, 0.9199], ["O", 0.9719, 0.4931, 0.6105], ["O", 0.6259, 0.3717, 0.9161], ["Nb", 0.6256, 0.0106, 0.8685], ["Ti", 0.0281, 0.943, 0.8741], ["Nb", 0.8006, 0.4738, 0.9406], ["O", 0.1743, 0.3613, 0.9651], ["Nb", 0.5085, 0.4706, 0.7448], ["O", 0.3504, 0.6739, 0.9659], ["Ti", 0.8464, 0.5951, 0.8741], ["O", 0.0463, 0.6965, 0.66], ["O", 0.4137, 0.8233, 0.8722], ["Nb", 0.6894, 0.2896, 0.6972], ["O", 0.496, 0.8012, 0.7059], ["Nb", 0.5119, 0.8662, 0.9412], ["O", 0.4958, 0.0259, 0.609], ["Nb", 0.2073, 0.8668, 0.6463], ["O", 0.1805, 0.4926, 0.9206], ["O", 0.1533, 0.0049, 0.6508], ["Nb", 0.3009, 0.9023, 0.8866], ["O", 0.1864, 0.3194, 0.6077], ["Nb", 0.5165, 0.9222, 0.6803], ["O", 0.8039, 0.1757, 0.8748], ["Nb", 0.7173, 0.3979, 0.7713], ["Ti", 0.27, 0.6036, 0.8858], ["O", 0.4986, 0.9927, 0.9675], ["O", 0.415, 0.476, 0.7109], ["O", 0.4754, 0.4996, 0.9651], ["O", 0.905, 0.4647, 0.7893], ["Nb", 0.4531, 0.3048, 0.8962], ["Ti", 0.5085, 0.1788, 0.631], ["O", 0.6725, 0.3339, 0.9671], ["Ti", 0.9971, 0.2435, 0.8691], ["O", 0.667, 0.5214, 0.6582], ["O", 0.328, 0.1636, 0.6077], ["Nb", 0.4091, 0.6225, 0.8065], ["Ti", 0.3499, 0.5191, 0.9406], ["O", 0.4675, 0.7981, 0.7997], ["O", 0.951, 0.2722, 0.8286], ["O", 0.8258, 0.1412, 0.6084], ["O", 0.1618, 0.8411, 0.9668], ["O", 0.0395, 0.1049, 0.8601], ["O", 0.3218, 0.9027, 0.925], ["O", 0.3229, 0.1496, 0.9658], ["O", 0.1804, 0.9353, 0.8612], ["O", 0.42, 0.6028, 0.8529], ["O", 0.1627, 0.6898, 0.8858], ["O", 0.823, 0.8348, 0.6508], ["O", 0.4878, 0.3078, 0.7594], ["O", 0.0331, 0.0026, 0.9647], ["O", 0.2824, 0.3903, 0.6584], ["O", 0.7087, 0.5602, 0.7561], ["O", 0.4326, 0.2783, 0.8569], ["O", 0.5243, 0.5287, 0.6072], ["Nb", 0.2003, 0.2018, 0.6368], ["O", 0.5775, 0.3791, 0.7044], ["O", 0.6906, 0.9869, 0.659], ["Ti", 0.9714, 0.5057, 0.6501], ["O", 0.124, 0.4927, 0.6551], ["O", 0.8249, 0.6632, 0.607], ["O", 0.0066, 0.0233, 0.6079], ["O", 0.2022, 0.5497, 0.8108], ["Nb", 0.6217, 0.6746, 0.8538], ["Nb", 0.4911, 0.1667, 0.8317], ["O", 0.5952, 0.0904, 0.705], ["O", 0.5063, 0.6289, 0.6573], ["O", 0.6479, 0.8449, 0.9643], ["Nb", 0.1824, 0.9926, 0.9433], ["O", 0.8768, 0.411, 0.6839], ["O", 0.3848, 0.4228, 0.9091], ["O", 0.3099, 0.1281, 0.9106], ["O", 0.0149, 0.1513, 0.6539], ["O", 0.3428, 0.0579, 0.8123], ["Nb", 0.0004, 0.32, 0.9378], ["O", 0.9218, 0.5192, 0.8491], ["O", 0.6005, 0.0593, 0.8326], ["O", 0.882, 0.6163, 0.9102], ["O", 0.6143, 0.9829, 0.9128], ["O", 0.6491, 0.5258, 0.8712], ["O", 0.3224, 0.6413, 0.6082]]}, "definitions": "The barrier for holes is the channel's valence edge less the insulator's, and that for electrons is the insulator's conduction edge less the channel's. By our own rule, the glass's valence edge passes over one filled level for every 20 anions, which in oxides usually puts it 0.2 to 0.7 eV under the highest, and with nitrogen can put it further. Its conduction edge passes over up to as many empty levels that are spread over fewer than ten atoms.", "run_times": ["r²SCAN and HSE06 on the channel's crystal (8 atoms): 8 s on 16 vCPUs (Intel Xeon).", "melt, quench and vibrations of the glass with PET-MAD, 6 runs (104 atoms): 1,770 to 3,631 s each on 4 vCPUs (AMD EPYC).", "r²SCAN relaxation of the glass in the DFT code, 6 runs (104 atoms): 393 to 1,127 s each on 16 vCPUs (AMD EPYC, Intel Xeon).", "levels of the glass in the DFT code, once with HSE06 and twice with dielectric-dependent PBE0, 6 runs (104 atoms): 400 to 1,163 s each on 16 vCPUs (AMD EPYC, Intel Xeon).", "melt and quench of the insulator on the channel with PET-MAD, 10 runs (274 atoms): 1,018 to 2,851 s each on 16 vCPUs (AMD EPYC, Intel Xeon).", "r²SCAN relaxation of the stack in the DFT code, 10 runs (370 atoms): 325 to 964 s each on 16 vCPUs (Intel Xeon)."]}